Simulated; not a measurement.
{"formula": "Rb2IrAgH6", "space_group": "P-3m1", "property": "Bader charges", "method": {"name": "r²SCAN, with Bader's analysis of the density", "program": "our DFT code", "known_error": "In our tests on over 100 crystals, our DFT code's and VASP's mean charges of an element differed by 0.01 e in the median, and by about 0.3 e at most, in perchlorates, where our DFT code's match a calculation with all the electrons."}, "notes": ["A Bader charge is not an oxidation state: in a salt it's usually smaller, and in an alloy it also counts how the atoms share the space.", "Our own script averages the atoms' charges, and gives any maximum of the density on a bond between two like atoms of a non-metal or metalloid to those atoms.", "The values leave out spin–orbit coupling.", "The remaining notes are on the crystal's structure and ground state.", "The gap in r²SCAN is typically 20 to 30% too narrow, by our tests.", "With spin–orbit coupling a gap in r²SCAN is usually too narrow, so it needn't be nearer the real one than the gap without."], "values": {"mean_charges_e": {"Rb": 0.82, "Ir": 0.1, "Ag": 0.22, "H": -0.33}, "mean_basin_volumes_Å3": {"Rb": 30.0, "Ir": 18.8, "Ag": 25.4, "H": 10.0}}, "structure": {"cell": {"a": 5.96, "c": 5.358}, "sites": [["Rb", "2d", "1/3", "2/3", 0.2339], ["Ir", "1a", 0, 0, 0], ["Ag", "1b", 0, 0, 0.5], ["H", "6i", 0.1361, 0.8639, 0.8279]], "relaxed_in": "r²SCAN", "starting_structure": "a calculated one from the Alexandria database"}, "ground_state": {"method": "r²SCAN", "program": "our DFT code", "energy_above_hull_meV_per_atom": 14, "magnetic_order": "none"}, "run_times": {"this_property": ["Our DFT code, r²SCAN single point with Bader charges (10 atoms, 336 k-points): 17 s on 4 vCPUs (Intel Xeon)."]}}